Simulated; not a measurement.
{"formula": "Li5NBr2", "space_group": "Immm", "property": "elastic stiffness", "method": {"name": "r²SCAN, from the stresses under strains of about 1% with the atoms relaxed, at 0 K", "program": "dft", "known_error": "In our tests of r²SCAN on semiconductors and insulators without moments, the bulk modulus was typically 6% from the measured one (167 crystals), and the shear modulus 4%, mostly too high (57)."}, "notes": ["The constants are the independent ones, in Voigt's notation, with x along a and y in the plane of a and b.", "The first three moduli are a polycrystal's, as Hill's means of Reuss's and Voigt's bounds, and they give the sound speeds and the Debye temperature. The hydrostatic bulk modulus is a single crystal's, in the limit of zero pressure. The minimum conductivity is Cahill's estimate of what vibrations alone would carry in the same solid fully disordered, at high temperature, and isn't the crystal's.", "An elastically stable crystal can still have unstable vibrations.", "The remaining notes are on the crystal's structure and ground state.", "The gap in r²SCAN is typically 20 to 30% too narrow, by our tests."], "structure": {"cell": {"a": 3.891, "b": 6.02, "c": 11.733}, "sites": [["Li", "2a", 0, 0, 0], ["Li", "8l", 0, 0.2836, 0.3807], ["N", "2b", 0, 0.5, 0.5], ["Br", "4j", 0.5, 0, 0.3259]], "relaxed_in": "r²SCAN", "starting_structure": "a calculated one from the Materials Project"}, "values": {"bulk_modulus_GPa": 28.4, "shear_modulus_GPa": 17.9, "young_modulus_GPa": 44.5, "poisson_ratio": 0.24, "elastically_stable": true, "elastic_constants_GPa": {"C11": 79.7, "C12": 17.7, "C13": 10.4, "C22": 48.7, "C23": 14.4, "C33": 47.9, "C44": 14.5, "C55": 11.3, "C66": 24.6}, "density_g_per_cm3": 2.52, "hydrostatic_bulk_modulus_GPa": 27.8, "bulk_modulus_bounds_GPa": [27.8, 29.0], "shear_modulus_bounds_GPa": [16.9, 19.0], "universal_anisotropy_index": 0.67, "bulk_over_shear_modulus": 1.58, "young_moduli_along_x_y_z_GPa": [72.7, 41.6, 43.3], "linear_compressibilities_along_x_y_z_per_TPa": [7.61, 13.3, 15.2], "longitudinal_sound_speed_km_per_s": 4.56, "transverse_sound_speed_km_per_s": 2.67, "mean_sound_speed_km_per_s": 2.96, "debye_temperature_K": 341, "minimum_lattice_thermal_conductivity_W_per_m_K": 0.83}, "ground_state": {"method": "r²SCAN", "program": "dft", "energy_above_hull_meV_per_atom": 0, "magnetic_order": "none"}, "notes_on_the_results": {"notes": ["The remaining notes are on the crystal's structure and ground state.", "An estimate puts this formula's other structure higher. It rests on a stored DFT result in the DFT code's r²SCAN+rVV10, shifted by a fit to the scale of the DFT code's r²SCAN. Only the shift depends on a structure that a learned potential relaxed."]}, "run_times": {"this_property": ["r²SCAN relaxation in a fixed cell for the elastic constants, 6 runs (8 atoms, 128 k-points): from 14 s (3 steps) to 16 s (4 steps) on 4 vCPUs (AMD EPYC), summing to 89 s."]}}